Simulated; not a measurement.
{"formula": "Sr3Ir4Sn4", "space_group": "I-43m", "property": "surface energy and work function", "of": {"face": "(2 1 1)", "terminations": ["Sr (out of SrIrSn), with Sn at 0.76 Å beneath it as cut", "IrSn (out of SrIrSn), with 2 Ir at 0.83 Å beneath it as cut"]}, "method": {"name": "r²SCAN on a slab", "program": "dft", "known_error": "In our r²SCAN tests, work functions were 0.2 eV too low on average and up to 0.7 (37 faces of 16 crystals), and five elements' mean surface energies within 21% of measurement; compounds' are untested."}, "notes": ["The surface stress is rough: in our test on one face of a metal, it went from 0.8 to 1.9 N/m with the mesh and the thickness.", "The cut shares one plane's atoms unevenly between the two sides, and a face that ends in a whole plane can have very different values.", "The cut breaks 14.9 Sr–Sn (3.33 to 3.86 Å), 7.4 Ir–Sn (2.57 to 2.69 Å), 6.2 Sr–Ir (3.36 Å), 5.0 Sr–Sr (4.06 Å) and 3.7 Ir–Ir (2.86 Å) bonds per nm², for the two new faces together.", "The slab's two sides differ, so its energy and stress are their means, and any pair of numbers is in the order of the terminations.", "The slab is bare and stoichiometric. A learned potential (PET-OMat) chose its cut and starting positions, from which r²SCAN relaxed it, with its middle held. A reconstruction may have been missed, and no other thickness was tried.", "The values leave out spin–orbit coupling."], "values": {"mean_surface_energy_J_per_m2": 1.1, "work_function_eV": [2.78, 3.87], "mean_tensile_surface_stress_averaged_over_directions_N_per_m": 1.3, "outer_atoms_move_out_from_slab_middle_A": [{"Sr": -0.17}, {"Ir": -0.32, "Sn": 0.07}]}, "structure": {"cell": {"a": 8.113}, "sites": [["Sr", "6b", 0, 0.5, 0.5], ["Ir", "8c", 0.1248, 0.1248, 0.1248], ["Sn", "8c", 0.3074, 0.3074, 0.3074]], "relaxed_in": "r²SCAN", "starting_structure": "a calculated one from the Materials Project", "slab": {"atoms": 44, "thickness_A": 13.2, "surface_cell": {"a": 7.03, "b": 11.47, "gamma": 90.0}}}, "ground_state": {"method": "r²SCAN", "program": "dft", "energy_above_hull_meV_per_atom": 0, "magnetic_order": "none"}, "notes_on_the_results": {"notes": ["Another cut of this face gives 1.12 J/m², as the mean of its two sides."]}, "run_times": {"this_property": ["The learned potential PET-OMat, first guess at the structure, which DFT may not use (11 atoms): 8 s on 4 vCPUs (Intel Xeon).", "The learned potential PET-OMat, screening and relaxations of candidate slabs, 3 runs (at most 112 atoms): from 39 s (1 face) to 3.2 min (8 faces) on 16 vCPUs, summing to 4.8 min.", "r²SCAN relaxation in a fixed cell, 6 runs (cell with vacuum): from 44 s (22 atoms, 36 k-points, 5 steps) to 5.0 min (66 atoms, 15 k-points, 5 steps) on 16 vCPUs (AMD EPYC), summing to 15 min.", "r²SCAN single point, 7 runs: from 43 s (22 atoms, 64 k-points, cell with vacuum) to 4.2 min (66 atoms, 28 k-points, cell with vacuum) on 16 vCPUs (AMD EPYC), summing to 13 min.", "r²SCAN single point, 3 runs (11 atoms): from 2.0 min (800 k-points) to 2.3 min (768 k-points) on 4 vCPUs (AMD EPYC), summing to 6.5 min.", "Together these used 9.2 vCPU-hours.", "These runs were for 6 cuts of its faces together."]}}